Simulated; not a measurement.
{"formula": "Mg2Al2Se4S", "space_group": "P-3m1", "property": "one free layer's structure and bands, and the energy to peel it off the crystal", "method": {"name": "r²SCAN+rVV10, with HSE06 for the gap that is marked so", "program": "dft", "known_error": "In our tests its exfoliation energies lay within the wide scatter of measurements for three crystals and 35% under the one measurement for a fourth, the gaps of 11 monolayers were on average a fifth narrower than tunnelling spectra give on a substrate (which itself narrows them), and the ionisation energies of three dichalcogenides were within 0.15 eV of the usual values on a substrate, so that with the narrow gaps their affinities came out 0.4 to 0.6 eV too large, while wide-gap BN's ionisation energy was 1.5 eV too small. Those tests were all without HSE06."}, "notes": ["The layer's values leave out spin–orbit coupling.", "The shortest contact between the crystal's layers is Se–Se.", "The layer was relaxed with about 14 Å of vacuum between its images, keeping its symmetry, and wasn't tested for distortions or unstable vibrations. Its cell is converged to about 0.3% by its stress, with any steps made between relaxations in fixed cells.", "The space group and the ground state are the bulk crystal's, as are the sizes of the errors in the later notes, though their warnings about the method hold for the layer too.", "The remaining notes are on the crystal's structure and ground state.", "The gap in r²SCAN+rVV10 is typically 20 to 30% too narrow, by our tests."], "caution": "Some of these results are doubtful; see the notes after them.", "structure": {"free_layer": {"layer_group_in_its_standard_setting": "p-3m1", "cell": {"a": 3.83, "b": 3.83, "gamma": 120.0}, "columns": ["element", "x", "y", "height_Å"], "atoms": [["Mg", 0.3333, 0.6667, -1.482], ["Mg", 0.6667, 0.3333, 1.482], ["Al", 0.6667, 0.3333, -5.203], ["Al", 0.3333, 0.6667, 5.203], ["Se", 0.3333, 0.6667, -6.277], ["Se", 0.6667, 0.3333, -2.921], ["Se", 0.3333, 0.6667, 2.921], ["Se", 0.6667, 0.3333, 6.277], ["S", 0.0, 0.0, 0.0]], "relaxed_in": "r²SCAN+rVV10"}, "bulk_crystal": {"cell": {"a": 3.83, "c": 15.908}, "sites": [["Mg", "2d", "1/3", "2/3", 0.0931], ["Al", "2d", "1/3", "2/3", 0.673], ["Se", "2d", "1/3", "2/3", 0.3944], ["Se", "2d", "1/3", "2/3", 0.8165], ["S", "1a", 0, 0, 0]], "relaxed_in": "r²SCAN+rVV10", "starting_structure": "a calculated one, made by putting other elements into a structure from the Materials Project or the Crystallography Open Database and relaxing it with the learned potential PET-OMat"}}, "values": {"exfoliation_energy_meV_per_Å2": 15.0, "exfoliation_energy_meV_per_atom": 21, "layer_band_gap_eV": 2.21, "layer_gap_is_direct": null, "layer_least_direct_gap_eV": 2.22, "layer_least_direct_gap_at": "Γ", "layer_band_gap_hse06_eV": 2.54, "layer_ionisation_energy_eV": 5.22, "layer_electron_affinity_eV": 3.0, "layer_magnetic_order": "none", "layer_thickness_between_outermost_nuclei_Å": 12.55, "layer_strain_when_freed_percent": 0.0, "layer_spacing_in_the_crystal_Å": 15.91, "shortest_contact_between_layers_Å": 4.02}, "ground_state": {"method": "r²SCAN+rVV10", "program": "dft", "energy_above_hull_meV_per_atom": 29, "magnetic_order": "none"}, "notes_on_the_results": {"notes": ["The layer's gap comes out indirect, with its valence top at Γ and its conduction bottom at M, but by under 0.1 eV, too little for the method to settle.", "In HSE06, by the DFT code, at the same positions and without spin–orbit coupling, the layer's gap is 2.54 eV, direct or nearly so. The crystal's gap in HSE06 is 2.40 eV."]}, "run_times": {"this_property": ["r²SCAN+rVV10 single point, 6 runs (9 atoms): from 8 s to 13 s (both of those: 72 k-points) on 4 vCPUs (AMD EPYC), summing to 57 s.", "r²SCAN+rVV10 relaxation in a fixed cell, 2 runs (9 atoms, 36 k-points, cell with vacuum): 10 s (3 steps) and 17 s (5 steps) on 4 vCPUs (AMD EPYC).", "r²SCAN+rVV10 single point with band energies, 2 runs (9 atoms, 36 k-points, cell with vacuum): 11 s (bands at 27 k-points) and 15 s (bands at 37 k-points) on 4 vCPUs (AMD EPYC).", "HSE06 single point with band energies (9 atoms, 36 k-points, bands at 1 k-point, cell with vacuum): 18 s on 16 vCPUs (AMD EPYC).", "HSE06 single point (9 atoms, 72 k-points): 14 s on 16 vCPUs (AMD EPYC).", "Together these used 16 vCPU-minutes."]}}